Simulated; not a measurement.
{"formula": "V3Ni20B6", "space_group": "Fm-3m", "property": "magnetic moments under pressure", "method": {"name": "r²SCAN, from cells of slightly less and more volume with the shape and atoms relaxed, at 0 K", "program": "dft", "known_error": "In our tests of r²SCAN on three strongly magnetic metals, the net moment's fall with pressure was within 12% of the measured one in two of them, but three times too small in YFe₂, and in 29 crystals whose d ln m/d ln V was 1 or more, another meta-GGA found no magnetic order in half, and typically differed by a factor of two in the rest."}, "caution": "The crystal's structure or ground state is in some doubt; see the notes after the results.", "values": {"log_moment_slope_with_log_volume": 16.2, "hydrostatic_bulk_modulus_GPa": 255}, "structure": {"cell": {"a": 10.363}, "sites": [["V", "4a", 0, 0, 0], ["V", "8c", 0.25, 0.25, 0.25], ["Ni", "32f", 0.3814, 0.3814, 0.3814], ["Ni", "48h", 0, 0.1701, 0.1701], ["B", "24e", 0.2689, 0, 0]], "relaxed_in": "r²SCAN", "starting_structure": "a calculated one from the Materials Project"}, "ground_state": {"method": "r²SCAN", "program": "dft", "energy_above_hull_meV_per_atom": 0, "magnetic_order": "ferromagnetic", "kind_of_order_is_decided_in_this_method": false}, "notes_on_the_results": {"notes": ["With 2% less and more volume (steps of 0.02 in ln V), and the shape and atoms relaxed, in the same magnetic order, the pressure changes by +5.35 and −4.84 GPa, which is a bulk modulus of 255 GPa.", "The integral of the spin density's size, which is 0.06 μB per atom, changes by −31.11% when squeezed and by +33.58% when stretched, so d ln m/d ln V is 16.17. The net moment changes by −0.395 and +0.406 μB per formula unit.", "The remaining notes are on the crystal's structure and ground state.", "The magnetic order is undecided, since the lowest states are too close to rank with confidence. DFT often gives a metal weak moments that the real one lacks, so this one's may not be real."]}, "run_times": {"this_property": ["r²SCAN relaxation in a fixed cell, 3 runs (29 atoms, 7×7×7 k-mesh, spin-polarised, 3 steps): 51 to 65 s each on 16 vCPUs (AMD EPYC), summing to 3.0 min."]}}